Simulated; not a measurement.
{"step": "TiCpCl2* → TiCpCl* + Cl*", "abbreviations": {"Cp": "cyclopentadienyl, C5H5"}, "face": "TiN(100)", "about": "Part of a network of reactions for the thermal atomic layer deposition of TiN on itself. The slab was cut from the crystal at rev-vdW-DF2's lattice (a = 4.230 Å), and is 6.4 Å thick, with its lowest 50% of atoms held and N and Ti outermost. In rev-vdW-DF2 it had the lowest surface energy of 6 endings with the film's own formula, of 6 low-index faces that aren't polar, each in its smallest cell. In rev-vdW-DF2's tests of this slab with Cl, CO and an adatom, a finer k-mesh than the energies' moved an energy of adsorption by up to 0.03 eV (1.4%), a wider cell (where the site was the same) by 0.010 eV (0.5%), and more held layers by 0.12 eV (6.2%), where the percentages are of those energies' mean size. Its low work function can bring the program's warning of density in the vacuum, but 7.5 Å more vacuum moved the energies of NH₃, NH₂ and Br by under 0.001 eV (0.1% of their binding). Vibrations are taken on a rigid slab, so by the reduced mass the stretch of a bond to one of its N, other than H's, can be a quarter or more too low.", "method": "Plane-wave PAW DFT in our DFT code. rev-vdW-DF2 made the structures and vibrations, from starts that learned potentials proposed, and r²SCAN+rVV10, optB88-vdW and RPBE are single points on those structures. optB88-vdW is close kin to rev-vdW-DF2, so their agreement shows little, and RPBE has no dispersion, so it binds large fragments too weakly. A star marks what is adsorbed. Each fragment is alone in its cell on a clean face, where a film that grows is crowded and rough. Energies are electronic, with no zero-point energy unless they say so. The slab is Ti48N48, with its lowest 48 atoms held, in a cell of 1.07 nm² by 25 Å, with a dipole correction. Its k-mesh is 2×2 shifted for structures and 3×3 for energies, which are extrapolated from a Gaussian smearing of 0.2 eV. Each energy had a search for lower electronic states. rev-vdW-DF2's also tested for a magnet, and the other methods have spin only where it found one. Wavenumbers are with the slab held still, so by the reduced mass the stretch of a bond to one of its atoms is too low, by up to about half where that atom is much the lighter. Reactants and products are each at their lowest found, and apart, from runs that aren't among those timed here. Atoms count as bonded within 1.22 times the sum of their covalent radii plus 0.1 Å, and hollows of different stacking aren't told apart.", "search": "The learned potential PET-MAD began 18 scans and 40 guesses with the bonds half made, and refined the lowest, which it also tried at 24 other places. Another learned potential climbed from 32 copies of the lowest tops. DFT tried 3 of the lowest paths, and a lower one may exist. Moves between sites and conformers are taken to be faster than the step. One calculator jumped between all these structures, which is the likely cause of any warning on its trajectory's energy.", "known_errors": ["Against 15 barriers of small molecules on Ru, Rh, Ir and NiAl, derived from measurements (three are those of functionals that match molecular beams, one of them RPBE), the mean absolute error was 0.41 eV (46% of the mean size) in rev-vdW-DF2, 0.50 (55%) in r²SCAN+rVV10, 0.35 (39%) in optB88-vdW and 0.16 (18%) in RPBE. On average rev-vdW-DF2 put the 7 from the gas 0.56 eV (77%) too low, the 5 splittings on the surface 0.29 eV (31%) too low and the 3 recombinations 0.28 eV (22%) too high. In rev-vdW-DF2, 29 differences between them of over 0.2 eV (0.87 on average) were 58% off, and 86% had the right sign. So rev-vdW-DF2 missed our pass mark (0.2 eV and 25%, with differences under 50% off and 85% right in sign). RPBE met it. Trends between faces are barely tested. No measured case had a halogen, a precursor or a large ligand, or was on Mo or a silicide.", "In all 26 whole reactions that were checked against tabulated enthalpies (of metal halides, carbonyls and RuO₄), all four methods put the way from the gaseous precursor to the film too far uphill, by a mean 1.6 to 1.9 eV a molecule (47% to 57% of the mean size). Their spread doesn't show this error, and how it's shared among the steps is unknown.", "A random 162 steps were searched again on PET-MAD alone, about three times as hard and from another seed. In rev-vdW-DF2 its top was over 0.1 eV lower (about 14% of a typical barrier) in 24, and that much higher in 11. Only 10 of the lower ones were converged saddles that lead to the products, and those were at most 0.5 eV lower.", "As a test of the program alone, VASP made r²SCAN+rVV10 single points on the same structures for 1099 steps of smaller fragments without spin. Its barriers differed from our DFT code's by a mean 0.004 eV (0.6% of their mean size), and by at most 0.03."], "outcome": "The top is a saddle that was converged on DFT's forces, with a negative curvature along its mode. DFT relaxations from its two sides gave the structures before and after it. Those could stop at 0.05 eV/Å, so either may be a shelf and no true minimum.", "top_above_the_reactants_eV": {"rev-vdW-DF2": 0.83, "r²SCAN+rVV10": 0.68, "optB88-vdW": 0.79, "RPBE": 0.71, "range": "0.15 eV, 20% of their mean size (0.15 eV without RPBE)"}, "reaction_energy_eV": {"rev-vdW-DF2": 0.6, "r²SCAN+rVV10": 0.49, "optB88-vdW": 0.56, "RPBE": 0.38, "range": "0.22 eV, 43% of their mean size (0.11 eV without RPBE)", "signs": "agree"}, "rates": {"about": "By transition-state theory, at kT/h over the highest in free energy of the top and the two sides, with no tunnelling, diffusion or count of equivalent paths. Where two fragments meet, a constant is per site, and is to be multiplied by both coverages. The adsorbate's atoms vibrate harmonically on a rigid slab, with imaginary modes and those under 50 cm⁻¹ raised to that, which understates the entropy of what is loosely bound.", "°C": [200, 300, 400], "forward": {"rev-vdW-DF2_zero_point_change_to_the_top_eV": -0.02, "rev-vdW-DF2_prefactor_over_the_top_at_300_°C_per_s": "6.0e+12", "log10_rate_constant_per_s": {"rev-vdW-DF2": [4.1, 5.7, 6.7], "r²SCAN+rVV10": [5.7, 6.9, 7.8], "optB88-vdW": [4.6, 6.0, 7.1], "RPBE": [5.3, 6.7, 7.6], "range": [1.6, 1.2, 1.1], "range_without_RPBE": [1.6, 1.2, 1.1]}}, "backward": {"rev-vdW-DF2_zero_point_change_to_the_top_eV": 0.0, "rev-vdW-DF2_prefactor_over_the_top_at_300_°C_per_s": "1.9e+12", "log10_rate_constant_per_s": {"rev-vdW-DF2": [9.8, 10.3, 10.6], "r²SCAN+rVV10": [10.2, 10.5, 10.8], "optB88-vdW": [9.8, 10.2, 10.6], "RPBE": [8.7, 9.3, 9.8], "range": [1.5, 1.2, 1.0], "range_without_RPBE": [0.4, 0.3, 0.2]}}}, "in_rev-vdW-DF2": {"apart": {"TiCpCl2*": "Ti to 1 N and 4 Ti; Cl to 1 Ti (×2)", "TiCpCl*": "Ti to 1 N and 4 Ti; C to 1 Ti; Cl to 1 Ti", "Cl*": "Cl to 1 Ti"}, "along_the_path": {"before": {"eV_against_the_top_on_the_structures_mesh": -0.85, "parting_Ti1–Cl12_Å": 2.37, "bonded": "Ti to 1 N and 4 Ti; Cl to 1 Ti (×2)"}, "top": {"eV_against_the_top_on_the_structures_mesh": 0.0, "parting_Ti1–Cl12_Å": 3.53, "bonded": "Ti to 1 N and 4 Ti; Cl to 2 Ti; Cl to 1 Ti"}, "after": {"eV_against_the_top_on_the_structures_mesh": -0.2, "parting_Ti1–Cl12_Å": 4.74, "bonded": "Ti to 1 N and 4 Ti; Cl to 1 Ti (×2)"}}, "at_the_top": {"bonds_to_the_slab_Å": {"Ti1–N(s)": [1.98], "Ti1–Ti(s)": [2.96, 3.0, 3.08, 3.09], "Cl12–Ti(s)": [2.62, 2.85], "Cl13–Ti(s)": [2.54]}, "own_bonds_Å": {"Ti1–C2": 2.31, "Ti1–C4": 2.34, "C2–C4": 1.43, "Ti1–C6": 2.38, "C4–C6": 1.42, "Ti1–C8": 2.38, "C6–C8": 1.42, "Ti1–C10": 2.34, "C2–C10": 1.43, "C8–C10": 1.42, "Ti1–Cl13": 2.33}, "bader_charge_e": -0.51, "bader_charges_e": {"Ti1": 1.41, "C2": -0.26, "C4": -0.15, "C6": -0.12, "C8": -0.12, "C10": -0.16, "Cl12": -0.71, "Cl13": -0.67}, "work_function_eV": {"clean": 3.17, "with_it": 3.83}, "d_band_centre_of_the_bonded_atoms_when_clean_eV": 0.79, "moment_of_the_cell_μB": 0.93, "largest_move_of_a_slab_atom_Å": 0.17, "wavenumbers_cm-1": "56i 54 79 89 93 102 126 128 182 189 196 278 327 358 394 593 594 767 778 815 820 825 888 897 986 992 1040 1053 1109 1233 1337 1351 1407 1417 3013 3129 3138 3147 3152", "structure_Å": "Ti1 0.00 0.00 2.03; C2 -2.17 -0.52 2.64; H3 -3.05 -0.74 2.04; C4 -1.86 0.74 3.24; H5 -2.32 1.70 2.99; C6 -0.84 0.54 4.19; H7 -0.34 1.32 4.76; C8 -0.51 -0.85 4.20; H9 0.28 -1.31 4.80; C10 -1.32 -1.51 3.25; H11 -1.33 -2.57 3.03; Cl12 0.45 3.49 2.29; Cl13 2.27 0.28 2.49; Ti(s) -0.46 2.13 -0.03; Ti(s) 2.07 0.36 -0.05; Ti(s) -2.19 -0.49 -0.08; Ti(s) 0.36 -2.21 -0.10; N(s) -0.06 -0.05 0.05; Ti(s) 1.17 4.48 -0.03"}}, "run_times": ["a search for a fragment's poses with the learned potential PET-MAD (109 atoms): 496 s on 16 vCPUs (Intel Xeon).", "a search for a step's saddles with the learned potential PET-MAD (109 atoms): 1,195 s on 16 vCPUs (AMD EPYC).", "rev-vdW-DF2 search for a saddle and its ends in our DFT code, with the learned potential PET-MAD choosing the steps, 2 runs (109 atoms): 1,044 to 2,233 s each on 16 vCPUs (AMD EPYC, Intel Xeon).", "rev-vdW-DF2 relaxation of a slab in our DFT code (96 atoms): 72 s on 16 vCPUs (Intel Xeon).", "rev-vdW-DF2 single point on a slab in our DFT code, with a search for lower electronic states, 2 runs (96 atoms): 53 to 339 s each on 16 vCPUs (AMD EPYC, Intel Xeon).", "r²SCAN+rVV10 single point on a slab in our DFT code, with a search for lower electronic states (96 atoms): 141 s on 16 vCPUs (AMD EPYC).", "optB88-vdW single point on a slab in our DFT code, with a search for lower electronic states (96 atoms): 53 s on 16 vCPUs (AMD EPYC).", "RPBE single point on a slab in our DFT code, with a search for lower electronic states (96 atoms): 125 s on 16 vCPUs (Intel Xeon).", "searches for saddles and their ends with a learned potential, and not DFT (109 atoms): 20 s on one shared H100.", "rev-vdW-DF2 single point on a slab in our DFT code, with a search for lower electronic states (109 atoms): 183 s on 32 vCPUs (AMD EPYC).", "r²SCAN+rVV10 single point on a slab in our DFT code, with a search for lower electronic states (109 atoms): 1,072 s on 32 vCPUs (Intel Xeon).", "optB88-vdW single point on a slab in our DFT code, with a search for lower electronic states (109 atoms): 283 s on 32 vCPUs (Intel Xeon).", "RPBE single point on a slab in our DFT code, with a search for lower electronic states (109 atoms): 163 s on 32 vCPUs (AMD EPYC).", "rev-vdW-DF2 force constants of an adsorbate by finite differences in our DFT code, 3 runs (109 atoms): 721 to 2,303 s each on 16 vCPUs (AMD EPYC, Intel Xeon)."]}